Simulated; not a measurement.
{"formula": "La2CuScSe5", "space_group": "Cmc2_1", "property": "refractive index and optical absorption", "method": {"name": "r²SCAN by independent particles, moved to HSE06's gap, without excitons, local fields, phonons or spin–orbit coupling", "program": "dft", "known_error": "In our tests on 54 crystals with direct gaps over 1.2 eV, it missed the refractive index measured below the gap by 3% on average, while Abbe numbers were about a quarter too high, and absorption near the edge was often only half the measured."}, "notes": ["The onsets share the error of HSE06's gap. In our tests on 80 compounds of Cu or Ag, HSE06 missed the measured gap by 0.35 eV on average, and was usually too narrow.", "The remaining notes are on the crystal's structure and ground state.", "r²SCAN puts Cu's and Ag's filled d levels too high, so such a compound's gap is typically 0.6 to 1.1 eV too narrow, and can close."], "caution": "Some of these results are doubtful; see the notes after them.", "values": {"refractive_index_at_long_wavelengths": 3.01, "electronic_permittivity": 9.04, "refractive_index_at_589_nm": 3.12, "refractive_index_at_589_nm_by_polarisation": {"along a": 3.0, "along b": 3.26, "along c": 3.09}, "birefringence_at_long_wavelengths": 0.044, "birefringence_at_589_nm": 0.266, "abbe_number": null, "onset_of_direct_absorption_at_1_per_μm_eV": 1.3, "onset_above_band_gap_eV": 0.42, "onset_of_direct_absorption_at_10_per_μm_eV": 2.61, "direct_absorption_at_589_nm_per_μm": 6.7, "efficiency_of_an_ideal_solar_cell_0.5_μm_thick_by_direct_absorption_percent": 20.7}, "structure": {"cell": {"a": 4.074, "b": 17.507, "c": 12.113}, "sites": [["La", "4a", 0, 0.1115, 0], ["La", "4a", 0, 0.1253, 0.3783], ["Cu", "4a", 0, 0.4332, 0.238], ["Sc", "4a", 0, 0.1923, 0.6769], ["Se", "4a", 0, 0.0471, 0.6348], ["Se", "4a", 0, 0.2891, 0.0253], ["Se", "4a", 0, 0.3072, 0.3315], ["Se", "4a", 0, 0.3511, 0.6856], ["Se", "4a", 0, 0.499, 0.9101]], "relaxed_in": "r²SCAN", "starting_structure": "a calculated one from the Alexandria database"}, "ground_state": {"method": "r²SCAN", "program": "dft", "energy_above_hull_meV_per_atom": 0, "magnetic_order": "none"}, "notes_on_the_results": {"notes": ["Every transition is moved up by 0.55 eV, which makes the least direct gap 1.02 eV, as in HSE06. The band gap in HSE06 is 0.88 eV, and without phonons nothing is absorbed between the two.", "The transition across r²SCAN's least direct gap, at Γ, is forbidden or nearly so: its Kane energy 2|p|²/m is under 0.01 eV. The first transition at that point whose mean Kane energy is 1 eV or more lies 1.96 eV higher.", "Some polarisation reaches 1 per μm at 1.18 eV, and at 1.36 eV all of them do, a spread of 0.18 eV. By axis, it is first reached at 1.18 eV along a, 1.29 eV along b and 1.33 eV along c. In between, the strongest absorption falls back to 0.70 per μm, at 1.28 eV.", "Up to 8 eV, the mean ε₂, smoothed by 0.1 eV, has peaks of 3.1 at 1.5 eV, 8.3 at 3.1 eV and 9.7 at 5.9 eV.", "Light of 589 nm lies above the direct gap, so the index there is the real part of a complex one, which we haven't tested and which can change fast with the wavelength. The mean index rises by 0.5111 from 656 to 486 nm, for an Abbe number of 4.1, which doesn't count, since the crystal absorbs at or near those wavelengths.", "Sunlight (AM1.5G) offers 52.1 mA/cm² above the band gap of 0.88 eV, of which a film 500 nm thick on a mirror, with no reflection at its front, absorbs 38.4 by direct transitions. With only the radiative loss of a perfect absorber with that gap, a film's efficiency would be 20.7%. That is as uncertain as the absorption near the edge.", "The shift exceeds the gap that it corrects, so the strength of the absorption near the edge is uncertain. r²SCAN misplaces the f levels of La, so the transitions from or to them are unreliable."]}, "run_times": {"this_property": ["HSE06 single point with band energies (18 atoms, 60 k-points, bands at 3 k-points): 76 s on 32 vCPUs (AMD EPYC).", "HSE06 single point (18 atoms, 60 k-points): 52 s on 32 vCPUs (AMD EPYC).", "r²SCAN single point with independent-particle optics (18 atoms, 80 k-points, 270 bands, k·p interpolation between the k-points): 4.9 min on 4 vCPUs (AMD EPYC).", "r²SCAN single point with independent-particle optics (18 atoms, 80 k-points, 1 k-point for the optics, 81 empty bands): 1.9 min on 4 vCPUs (AMD EPYC).", "Together these used 95 vCPU-minutes."]}}